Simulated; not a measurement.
{"material": "amorphous Al₃₈Hf₃₆La₂₆ oxide", "nominal_atomic_percent": {"Al": 14.18, "Hf": 13.43, "La": 9.7, "O": 62.69}, "how_its_cells_were_made": "The learned potential PET-MAD-S 1.6 cooled 6 melts of about 100 atoms (starting temperature 4300 to 4500 K) at 94 to 99 K/ps, with its pressure corrected to DFT's, to 45% of their starting temperature, and then to 300 K in a few ps. VASP, in r²SCAN+rVV10 without spin, then relaxed each glass's atoms and volume at 0 K. Springs kept the hot anions from pairing. So fast a quench leaves more disorder than a real glass has, and the composition may really crystallise or unmix.", "cell": "Number 2 of 6. One cell's values scatter about the glass's.", "atoms_in_the_cell": {"Al": 14, "Hf": 14, "La": 10, "O": 64}, "structure": {"method": "A learned potential's quench, last relaxed in r²SCAN+rVV10 by our DFT code.", "cubic_cell_side_angstrom": 11.208, "positions_angstrom": {"Al": [[2.51, 7.19, 6.69], [8.39, 8.08, 1.21], [9.54, 10.34, 9.92], [10.4, 2.51, 2.82], [0.64, 8.62, 10.67], [2.36, 8.96, 4.19], [2.32, 4.58, 7.3], [2.98, 3.12, 9.54], [6.73, 4.39, 5.64], [6.99, 6.48, 2.67], [10.66, 6.1, 6.62], [9.43, 1.38, 0.08], [0.23, 7.95, 2.46], [1.7, 3.95, 1.43]], "Hf": [[0.9, 3.64, 4.98], [4.62, 4.48, 0.6], [6.8, 7.48, 5.61], [5.29, 4.76, 8.28], [10.09, 5.31, 1.47], [8.9, 1.44, 5.4], [2.9, 9.89, 1.0], [0.02, 5.12, 9.67], [9.0, 9.53, 6.3], [6.6, 10.72, 7.96], [1.36, 1.02, 11.19], [1.07, 0.27, 5.4], [0.11, 1.9, 8.21], [2.87, 6.89, 9.43]], "La": [[5.57, 8.23, 11.18], [7.0, 2.84, 2.88], [5.65, 9.99, 3.49], [8.54, 7.18, 8.95], [4.5, 1.98, 5.74], [5.74, 0.97, 11.02], [8.16, 3.2, 8.93], [10.34, 10.71, 2.57], [3.99, 5.79, 3.94], [3.12, 10.56, 8.64]], "O": [[5.68, 5.66, 1.86], [2.59, 4.62, 5.43], [7.78, 8.3, 10.82], [7.95, 8.87, 4.71], [6.37, 5.82, 6.72], [2.11, 4.73, 9.28], [1.57, 0.05, 1.75], [10.77, 1.65, 1.23], [10.27, 8.78, 10.05], [2.45, 2.87, 0.24], [9.85, 8.61, 1.94], [3.41, 9.05, 2.81], [9.29, 3.78, 2.41], [5.05, 10.2, 1.19], [0.94, 0.22, 7.31], [1.2, 8.52, 1.12], [0.47, 4.61, 0.42], [10.22, 10.78, 5.26], [1.17, 6.17, 7.23], [3.37, 0.35, 10.97], [1.33, 10.26, 10.44], [8.05, 2.39, 0.0], [2.63, 10.31, 5.25], [6.25, 3.39, 7.18], [9.79, 7.68, 6.64], [5.77, 1.03, 3.88], [1.94, 1.7, 9.24], [1.01, 7.01, 10.03], [7.18, 5.87, 4.29], [10.75, 5.01, 5.29], [3.28, 8.5, 10.62], [4.71, 3.4, 9.99], [6.97, 1.11, 9.03], [2.52, 7.43, 5.0], [0.92, 3.4, 7.12], [3.09, 4.93, 1.84], [0.67, 9.11, 3.71], [6.86, 8.22, 2.17], [9.59, 1.95, 7.2], [2.18, 1.87, 5.18], [0.82, 3.44, 2.87], [10.57, 3.21, 9.58], [5.37, 2.83, 1.29], [8.4, 6.36, 1.69], [7.93, 3.16, 5.14], [5.5, 10.01, 9.5], [10.51, 0.72, 9.92], [6.95, 5.19, 9.3], [10.87, 1.94, 4.53], [4.49, 6.04, 10.3], [7.68, 0.03, 6.13], [2.71, 8.35, 7.96], [7.07, 8.65, 7.24], [3.66, 6.02, 7.54], [9.91, 5.42, 8.09], [9.71, 5.9, 10.71], [8.91, 10.89, 0.33], [5.36, 3.95, 4.57], [8.77, 10.15, 8.34], [0.09, 6.28, 2.62], [3.6, 3.39, 7.77], [5.18, 7.88, 4.69], [8.9, 1.27, 3.22], [4.85, 0.13, 7.17]]}}, "density": {"method": "The volume that VASP's r²SCAN+rVV10 gave after the learned potential's quench.", "known_error": "It was 4% from the measured density (root mean square) in 45 oxide glasses and dense films.", "g_per_cm3": 6.24}, "thermal_conductivity": {"method": "Calculated by the harmonic theory of Allen and Feldman, in r²SCAN+rVV10 without spin, by our plane-wave PAW DFT code. That relaxed the cell's atoms again at its volume, to 0.003 eV/Å, and found its force constants by perturbation theory, at 500 eV and Γ. They were interpolated to 4×4×4 wavevectors, with the long-ranged forces of the Born charges. A mode's diffusivity sums its couplings to the others by the heat flux, and we gave that sum's delta function a Gaussian's standard deviation of 1.1 meV, which is four spacings of the lower half of the modes. The modes have Bose–Einstein statistics, and the structure is frozen at every temperature. Anharmonicity, the long free paths of sound waves, any electrons' heat and a film's interfaces are left out.", "known_error": "It usually reads low, and it failed its check on films. For about 55 bulk oxide glasses at room temperature, it gave a median 0.8 of the measured value, and 0.65 to 1.1 for eight in ten. About a quarter of those were measured as diffusivities, which we multiplied by our own heat capacities. For 19 oxide and nitride films the median was 0.8 too, but that range was 0.5 to 1.6, and it predicted the changes between one laboratory's films no better than assuming none. In–Zn and In–Ga–Zn oxides read 0.45 to 0.75, and no oxide of Hf or Zr could be checked. Other temperatures are nearly unchecked, and the cold values can be much lower still, as Si₃N₄'s was at 100 K.", "at_300_k_w_per_m_k": 0.692, "along_x_y_and_z_at_300_k_w_per_m_k": [0.703, 0.719, 0.653], "by_temperature_w_per_m_k": {"100 K": 0.346, "150 K": 0.474, "200 K": 0.57, "250 K": 0.641, "300 K": 0.692, "400 K": 0.756, "500 K": 0.793, "600 K": 0.815}}, "dielectric_response": {"method": "Perturbation theory in r²SCAN+rVV10 by our DFT code, on a shifted 2×2×2 mesh, with the ions' part from the harmonic modes at Γ. One soft mode can dominate that part in a cell.", "known_error": "These weren't themselves checked against measurements. In 356 oxide cells both constants were a median 2% above those of a method in VASP, whose static constant erred by about 25% against measured oxides. That one was 1.6 to 1.8 times too high for five of nine films with much La or Zr, and only 0.4 to 0.6 of the four highest measured constants, those of Nb₂O₅, SrTa₂O₆, LaLuO₃ and a bismuth borate.", "electronic_dielectric_constant": 3.62, "static_dielectric_constant": 14.9, "mean_born_charges_e": {"Al": 2.8, "Hf": 4.57, "La": 4.09, "O": -2.25}}, "run_times": ["r²SCAN+rVV10 relaxation, perturbation theory with a field and Allen–Feldman sums in our DFT code (102 atoms): 696 s on 16 vCPUs (AMD EPYC)."]}